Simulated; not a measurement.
{"formula": "Li4Ca(BO3)2", "space_group": "Pnnm", "property": "point defect", "of": {"defect": "Si on B's site"}, "method": {"name": "r²SCAN supercell at one k-point, searched from several starting structures in PBEsol, corrected for its size, and set against HSE06's band edges", "program": "VASP 6.6.1, with our DFT code for the band edges and the permittivity, and pydefect 0.10.1 for the correction"}, "notes": ["Charges from +1 to −1 were calculated, in a supercell of 104 atoms whose images lie 10.6 Å apart. There, at one mean-value k-point, away from Γ, VASP relaxed nine defect structures with PBEsol, and then, with r²SCAN, the best at each charge that the defect held. A relaxation stops, often at its first step in the second functional, once it is predicted to gain under 4 meV more in the first or 8 meV in the second, and that gain is counted. One that runs out of steps may have up to 50 meV left. The size correction (after Kumagai and Oba) uses a static permittivity of 5.6 to 11.6 by axis.", "The remaining notes are on the crystal's structure and ground state.", "The gap in r²SCAN is typically 20 to 30% too narrow, by our tests."], "caution": "Some of these results are doubtful; see the notes after them.", "values": {"host_band_gap_eV": 6.68, "stable_charges": [1, 0, -1], "transition_levels": [{"charges": "+1/0", "above_valence_band_eV": 3.5, "below_conduction_band_eV": 3.19}, {"charges": "0/-1", "above_valence_band_eV": 4.3, "below_conduction_band_eV": 2.38}], "formation_energy_with_fermi_level_at_valence_band_top_eV": {"+1": -1.23, "0": 2.27, "-1": 6.57}, "formation_energy_with_fermi_level_in_mid_gap_eV": 2.12, "growth_for_these_energies": {"favours_the_defect": "most", "chemical_potentials_from_elements_at_0_K_eV": {"Si": -0.58, "B": -0.18}, "in_equilibrium_with": ["solid CaB₆ from the Materials Project", "solid Li₄SiO₄ from the Materials Project", "solid Li₂SiO₃ from the Materials Project", "solid Li₂CaSiO₄ from the Materials Project"]}, "unpaired_electrons": {"+1": 0, "0": 1, "-1": 0}, "capture_of_a_carrier": {"charge_before": 0, "captures": "hole", "zero_phonon_line_eV": 3.5, "relaxation_energy_eV": 1.79, "mean_phonon_energy_meV": 67, "huang_rhys_factor": 26.8, "classical_barrier_to_nonradiative_capture_eV": 0.4, "emission_peak_if_radiative_eV": 1.7, "emission_width_at_300_K_eV": 0.88}}, "structure": {"cell": {"a": 8.055, "b": 9.211, "c": 3.464}, "sites": [["Li", "4g", 0.169, 0.4523, 0], ["Li", "4g", 0.4854, 0.8019, 0], ["Ca", "2a", 0, 0, 0], ["B", "4g", 0.2274, 0.7098, 0], ["O", "4g", 0.0711, 0.6499, 0], ["O", "4g", 0.2526, 0.8584, 0], ["O", "4g", 0.3647, 0.6188, 0]], "relaxed_in": "r²SCAN", "starting_structure": "a calculated one from the Materials Project"}, "ground_state": {"method": "r²SCAN", "program": "our DFT code", "energy_above_hull_meV_per_atom": 0, "magnetic_order": "none"}, "notes_on_the_results": {"notes": ["Aligned by the mean electrostatic potential, HSE06's valence-band top lies 0.86 eV below r²SCAN's, and its conduction-band bottom 0.32 eV above r²SCAN's, whose gap is 5.50 eV with the supercell's settings. Unless it is said below, a deep level stays put while those edges move, so its depth changes by that edge's shift.", "At a charge of +1, it has 3 O at 1.56 Å, where B had 3 O at 1.38 Å. At a charge of 0, with one unpaired electron and 37% of the atoms' spin on one Si, it has 3 O at 1.61 Å, where B had 3 O at 1.38 Å, and lies 0.4 Å off the site. At a charge of −1, it has 3 O at 1.66 Å, where B had 3 O at 1.38 Å, and lies 0.7 Å off the site.", "At a charge of 0 the defect can capture a hole from the valence-band top, which frees 3.50 eV. The atoms then move, by 2.7 amu^½ Å in mass-weighted distance, and give 1.79 eV to phonons, so the emission peaks at 1.70 eV. Of that relaxation, 0.48 eV is the correction for the cell's size, mostly for the ions' polarisation beyond it. The motion and its forces are only those within the cell. By the forces that set off that motion, the phonons' mean energy is 67 meV, and so the Huang–Rhys factor is 27. That makes the band 0.82 eV wide at half its height in the cold, and 0.88 eV at 300 K. The two states' parabolas cross 0.40 eV up, which is the classical barrier to capture without light. Any error in HSE06's gap passes into these energies. Stiff modes rule the phonons' mean energy, so the Huang–Rhys factor is a lower bound. The hole is taken from its band's edge, though by this method it first traps itself in this crystal, by 1.09 eV, which would lower the zero-phonon line by as much. In our tests in GaN, this method's emission peaks were 0.15 to 0.9 eV too low.", "O₂ is taken as no richer than at 1000 K and 1 bar, and all else is at 0 K. With the Fermi level less than 1.23 eV above the valence-band top, or less than 0.11 eV below the conduction-band bottom, its energy is below zero, so it would form until it had pushed the Fermi level back. The supercell's shape and volume were held, and the strain around this Si reaches its images, so the formation energies may be too high or too low.", "Only the nearest neighbours are listed, so longer bonds may be left out. HSE06 often makes so wide a gap too narrow, by a few tenths of an eV or, in the widest, by over 2 eV, so levels may lie further from one edge or both than is given, and one just inside the true gap may be missed. The edges' error also passes into the formation energies of charged states, and of those with a shallow or localised carrier."], "on_the_method": {"known_error": "Twenty donors' levels were 0.15 eV from measured ones on average, but the seven deeper than 0.1 eV were 0.4 off and the worst 1.4; formation energies were 0.5 eV off for Schottky and Frenkel pairs, nearly all in halides, and a like calculation of neutral oxygen vacancies was 0.8 eV off."}}, "run_times": {"this_property": ["Our DFT code, r²SCAN single point (26 atoms, 40 k-points): 9 s on 4 vCPUs (Intel Xeon).", "Our DFT code, HSE06 single point with band energies (26 atoms, 24 k-points, bands at 1 k-point): 60 s on 16 vCPUs (Intel Xeon).", "Our DFT code, r²SCAN single point with band energies (26 atoms, 108 k-points, bands at 4 k-points): 11 s on 4 vCPUs (Intel Xeon).", "Our DFT code, r²SCAN DFPT Γ-point phonons, permittivity and Born charges with their ground state (26 atoms, 40 k-points, further k-points of its own for the field's response): 39 s on 16 vCPUs (AMD EPYC).", "pydefect, finite-size charge corrections, 10 runs: 2 to 4 s each on 4 vCPUs, summing to 25 s.", "Its runs, timed or not, include those on the perfect crystal, and any on an element, but not those behind its hull of competing phases."]}}